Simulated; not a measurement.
{"formula": "CeB6", "space_group": "Pm-3m", "property": "the elastic constants, and the bulk, shear and Young's moduli", "method": {"name": "small strains, starting from the crystal as relaxed in r²SCAN", "program": "VASP 6.6.1", "run_in": "r²SCAN", "as_run": ["VASP strained the relaxed crystal, in r²SCAN."], "in_general": "The cell is strained slightly along each independent direction, its atoms are relaxed, and the elastic constants are read from the stresses, in the ground state's own method and magnetic order. The moduli are Hill's means for a dense polycrystal at 0 K. They say how a perfect crystal gives at first, and nothing of when it yields or breaks. Our DFT code, VASP or ABINIT gives the forces and stresses, and our own scripts fit the constants to them. Outside our DFT code they also relax the atoms, and they correct VASP's stress for its cutoff."}, "notes": ["VASP strained the relaxed crystal, in r²SCAN."], "caution": "Some of these results are doubtful; see the notes after them.", "values": {"bulk_modulus_in_GPa": null, "shear_modulus_in_GPa": null, "Young's_modulus_in_GPa": null}, "structure": {"cell": {"a": 4.127}, "sites": [["Ce", "1a", 0, 0, 0], ["B", "6f", 0.1991, 0.5, 0.5]], "relaxed_in": "r²SCAN", "starting_structure": "a measured one from the Crystallography Open Database"}, "notes_on_the_results": {"notes": ["Stiffness: no reliable result. The energy jumps in a strained cell, as it does where the electrons end in another state, so the stresses give no reliable elastic constants.", "A linear fit to the stresses all the same gives, in GPa, C₁₁ = 496, C₁₂ = 13.5, C₄₄ = 87.2 (atoms relaxed under strains of about 2%, averaged over magnetic domains). Hill's mean of those gives a bulk modulus of 174 GPa and a shear modulus of 133 GPa. These numbers may be far off, and don't count as results."]}, "run_times": {"this_calculation": ["The learned potential PET-OMat, finite-difference Hessian to precondition DFT's relaxation, 5 runs (14 atoms): 9 to 10 s each on 4 vCPUs (AMD EPYC), summing to 49 s.", "VASP, r²SCAN relaxation in a fixed cell for the elastic constants, 4 runs (14 atoms, 1,400 k-points, spin-polarised, 3 steps): 34 min to 4.4 h each on 32 vCPUs (AMD EPYC), summing to 8.5 h.", "VASP, r²SCAN relaxation in a fixed cell for the elastic constants (14 atoms, 1,400 k-points, spin-polarised, 2 steps): 12 min on 16 vCPUs (AMD EPYC).", "Together these used 274 vCPU-hours."]}}